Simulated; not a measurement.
{"material": "amorphous SiO₂/largely crystalline HfO₂ with an oxide layer of 75% Dy and 25% Ge", "family": "dipole layers between amorphous silica and largely crystalline hafnia", "design": {"dopant": "Ge", "codopant": "Dy", "share": 75}, "added_cations_1e14_per_cm2": {"Dy": 5.44, "Ge": 1.81}, "method": "Learned potentials made this structure. NEP89 quenched the two films, and PET-MAD relaxed them, and then, with every mass set to 25 u, melted the middle of the stack at 5000 K, held it at 3200 K for 4.5 ps, cooled it to 1400 K in 9 ps and then to 100 K, and relaxed it. r²SCAN in our DFT code at 500 eV (PAW, Γ point, dipole correction) then relaxed it for up to 12 steps, towards 0.12 eV/Å. Atoms tagged 0 stayed where the potentials put them, and those tagged 2 moved as one body. The undoped stacks' and crystalline oxides' values were calculated beforehand in our DFT code, with the same PAW files. A threshold shift is the vacuum step of a blank, which is the same stack with a layer of HfO₂, less this stack's. The learned potential is poor for open 4f shells, so it melted Y in place of Dy, and only the DFT relaxation tells the two apart. There Dy is trivalent, with its 4f electrons held in the core, so their levels are left out of the gap.", "check_against_measurements": "This method missed its check: for six elements, differences between mean shifts were 0.32 V off, where 0.25 was allowed and predicting no change gives 0.44. That supports a large change's direction, and not its size. The other quantities are unchecked. Measured with Dy alone, in other stacks: about −0.25 V from a 1 nm cap, of which an unknown share reached the interface (Van Elshocht et al., Journal of Vacuum Science and Technology B 27, 209, 2009). No measured shift was compared for Ge.", "limits": "There is no silicon channel, gate metal or fixed charge, and the layer was put at the interface by hand. The potentials have no explicit long-range electrostatics. PET-MAD's energies favour large dipoles more than r²SCAN's do, so it probably exaggerates differences between layers. The slab's free faces can set its gap. The melt's height is fixed by an assumed volume for each oxide, which the added thickness mostly repeats.", "note": "This is one small glass. Its step scatters from glass to glass by 0.6 to 1.2 V, depending on the layer, so only the mean of many is a prediction. A state's shares are as our DFT code divides it among the atoms, and another division would give other shares.", "caution": "Some of these results are doubtful; see the notes after them.", "zero_of_the_shifts": "The blank only adds HfO₂ to HfO₂, which should shift nothing, yet its vacuum step lies 0.26 ± 0.05 V from that of the stack with no layer, for an unknown cause. So the zero of these shifts is unsure by about that much, and those from the blank were mostly more negative than the measured ones.", "threshold_shift_of_all_cells_V": {"mean": -0.312, "standard_error": 0.073, "cells": 125, "mean_from_the_stack_with_no_layer": -0.043}, "r2SCAN": {"vacuum_step_hafnia_less_silica_eV": -0.798, "slab_gap_eV": 4.27, "highest_filled_state_shares": {"Si": 0.02, "O": 0.92, "Hf": 0.0, "Ge": 0.0, "Dy": 0.05}, "lowest_empty_state_shares": {"Si": 0.04, "O": 0.58, "Hf": 0.21, "Ge": 0.14, "Dy": 0.04}, "threshold_shift_V": -0.803, "largest_force_left_eV_per_angstrom": 0.103, "dopants": {"Dy": {"effective_coordination_number": 5.38, "oxygen_bond_angstrom": 2.26, "share_of_its_oxygens_on_Si": 0.52, "share_of_its_oxygens_on_Hf": 0.52}, "Ge": {"effective_coordination_number": 3.95, "oxygen_bond_angstrom": 1.759, "share_of_its_oxygens_on_Si": 0.14, "share_of_its_oxygens_on_Hf": 0.57}}, "Si_O_Si_bridges": 41, "oxygens_on_one_Si": 14, "O_O_bonds": 0}, "structure_from_the_learned_potentials": {"cell_angstrom": [10.5, 10.5, 29.0], "elements": "Si Si Si Si O Si O O O O O O O O Si O Si O O O O Si Si O Si O Si Si O Si O Si O O Si O O Si Si O Si O O O Si O Si O O O O O O O O Si O O O Si O O O O O O Si O O O Si O O O O Hf Hf Hf O O Hf O Hf O Hf O O Hf O O Hf Hf O O Hf Hf O O Hf Hf O O O O Hf O O Hf O Hf O O Hf O O O O O O O Hf O O O O Hf Hf O O O O O Hf Hf O O O O O O O O Hf Hf Ge Dy O O O Ge O O O O O O Dy Dy Dy O Dy Dy O O O", "tags": "101101010100101010011001100100000010100100011100110111110010110101011110122222222111122111122121111111221112212121212212111211212211122212122222111111111111111111111", "positions_angstrom": [[5.157, 8.065, 15.571], [0.029, 0.477, 6.229], [5.268, 1.308, 11.065], [1.275, 1.033, 9.842], [0.359, 4.674, 5.59], [9.383, 2.66, 11.053], [9.82, 3.483, 7.612], [9.199, 3.856, 12.236], [0.684, 6.24, 7.8], [8.998, 1.283, 11.812], [0.181, 1.954, 5.578], [3.672, 9.9, 7.881], [10.463, 7.304, 10.169], [10.15, 7.222, 5.601], [4.628, 3.924, 9.507], [7.643, 7.976, 5.679], [10.357, 6.032, 9.149], [6.54, 6.491, 7.477], [8.519, 3.264, 5.309], [4.906, 0.187, 9.938], [1.262, 8.682, 12.166], [5.299, 6.483, 8.489], [2.772, 0.63, 7.28], [4.451, 1.489, 12.418], [8.139, 10.474, 11.402], [7.267, 3.893, 7.531], [9.726, 9.904, 8.75], [1.837, 4.623, 10.927], [4.418, 3.445, 7.98], [9.18, 8.419, 6.106], [9.658, 9.838, 5.43], [4.358, 3.107, 6.41], [4.987, 6.878, 5.398], [2.139, 1.494, 8.508], [2.459, 1.699, 17.668], [1.559, 10.446, 6.438], [1.666, 6.059, 11.801], [0.732, 6.16, 6.17], [6.57, 6.749, 5.889], [5.192, 8.021, 9.09], [3.713, 6.039, 6.061], [9.44, 8.628, 7.725], [3.912, 6.239, 7.665], [5.385, 2.744, 10.314], [4.266, 9.342, 9.296], [3.169, 8.867, 10.408], [8.556, 4.02, 8.486], [9.779, 0.637, 7.674], [4.322, 9.492, 15.669], [10.462, 7.674, 17.889], [2.232, 6.563, 5.668], [0.196, 2.165, 10.2], [5.51, 5.298, 9.559], [8.529, 10.044, 9.866], [8.386, 3.171, 9.861], [0.548, 7.288, 11.695], [7.074, 5.351, 5.238], [8.817, 5.601, 8.809], [2.738, 4.308, 14.068], [9.993, 3.36, 6.001], [0.58, 4.786, 9.9], [2.107, 0.643, 11.205], [3.708, 4.437, 5.713], [0.632, 10.049, 9.518], [3.584, 1.677, 6.321], [1.571, 3.472, 11.976], [7.146, 3.866, 5.907], [3.213, 4.375, 10.147], [3.945, 7.034, 15.369], [8.218, 9.25, 12.443], [2.532, 9.627, 11.69], [5.812, 2.971, 5.676], [0.493, 4.558, 16.114], [0.918, 6.553, 23.709], [7.921, 6.552, 23.702], [4.421, 10.434, 22.231], [6.17, 2.598, 23.332], [7.92, 10.436, 22.233], [6.17, 4.069, 21.939], [9.673, 6.597, 21.746], [9.67, 2.598, 23.338], [4.792, 4.18, 16.369], [4.429, 9.394, 18.233], [7.258, 6.108, 12.659], [0.968, 9.551, 17.925], [6.172, 6.596, 21.746], [9.671, 4.069, 21.948], [4.555, 4.196, 18.444], [8.927, 5.353, 14.597], [3.436, 2.562, 18.594], [8.105, 7.64, 13.622], [7.921, 5.184, 22.229], [7.916, 3.746, 23.759], [0.926, 5.937, 20.029], [0.921, 5.186, 22.234], [10.008, 6.403, 16.233], [6.214, 5.472, 18.171], [7.97, 5.353, 20.116], [9.731, 0.99, 19.54], [6.169, 1.1, 19.65], [3.354, 9.718, 13.075], [4.428, 5.366, 20.143], [2.667, 1.349, 21.749], [2.669, 9.322, 21.948], [7.752, 9.4, 16.932], [2.911, 0.143, 17.768], [6.629, 0.573, 11.665], [0.918, 10.436, 22.234], [6.172, 1.346, 21.749], [6.339, 6.79, 19.644], [2.667, 6.6, 21.751], [0.873, 1.502, 18.113], [4.42, 5.184, 22.23], [6.219, 10.469, 17.983], [4.422, 6.551, 23.704], [4.665, 7.872, 19.556], [9.669, 9.32, 21.943], [4.421, 3.743, 23.757], [4.563, 0.007, 20.0], [6.171, 9.318, 21.942], [7.783, 4.071, 18.291], [7.922, 0.291, 20.141], [9.105, 2.708, 18.774], [0.92, 1.303, 23.709], [5.927, 8.099, 17.025], [9.566, 6.665, 19.502], [2.67, 2.598, 23.334], [9.154, 5.501, 17.866], [7.919, 8.994, 23.759], [0.917, 8.996, 23.76], [2.966, 5.414, 18.084], [0.708, 10.196, 19.994], [2.787, 6.679, 19.597], [2.669, 7.848, 23.336], [4.421, 8.993, 23.758], [0.92, 3.746, 23.762], [2.54, 8.261, 18.346], [7.92, 1.303, 23.708], [1.041, 9.743, 15.984], [4.42, 1.301, 23.703], [2.67, 4.07, 21.945], [9.67, 1.349, 21.752], [6.171, 7.846, 23.332], [9.669, 7.847, 23.332], [5.976, 3.199, 15.478], [2.771, 5.244, 15.902], [9.36, 10.302, 17.857], [6.658, 3.575, 13.848], [4.994, 1.836, 15.063], [7.911, 4.645, 13.306], [0.479, 2.496, 14.198], [7.367, 10.432, 15.405], [9.928, 6.992, 12.791], [7.92, 7.893, 19.205], [6.154, 2.997, 19.095], [8.636, 7.868, 15.63], [2.691, 2.274, 13.752], [10.484, 2.454, 16.209], [0.557, 4.643, 13.653], [1.154, 6.779, 15.124], [5.622, 0.087, 14.01], [2.308, 8.62, 14.753], [2.276, 2.294, 16.174], [6.164, 8.184, 14.296], [7.432, 3.227, 16.48]]}, "structure_after_r2SCAN": {"cell_angstrom": [10.5, 10.5, 29.0], "elements": "Si Si Si Si O Si O O O O O O O O Si O Si O O O O Si Si O Si O Si Si O Si O Si O O Si O O Si Si O Si O O O Si O Si O O O O O O O O Si O O O Si O O O O O O Si O O O Si O O O O Hf Hf Hf O O Hf O Hf O Hf O O Hf O O Hf Hf O O Hf Hf O O Hf Hf O O O O Hf O O Hf O Hf O O Hf O O O O O O O Hf O O O O Hf Hf O O O O O Hf Hf O O O O O O O O Hf Hf Ge Dy O O O Ge O O O O O O Dy Dy Dy O Dy Dy O O O", "tags": "101101010100101010011001100100000010100100011100110111110010110101011110122222222111122111122121111111221112212121212212111211212211122212122222111111111111111111111", "positions_angstrom": [[5.377, 7.871, 15.435], [0.029, 0.477, 6.229], [5.347, 1.282, 11.015], [1.298, 0.991, 9.835], [0.359, 4.674, 5.59], [9.43, 2.62, 11.004], [9.82, 3.483, 7.612], [9.328, 3.811, 12.162], [0.684, 6.24, 7.8], [9.058, 1.253, 11.787], [0.181, 1.954, 5.578], [3.672, 9.9, 7.881], [10.527, 7.27, 10.164], [10.15, 7.222, 5.601], [4.686, 3.907, 9.496], [7.643, 7.976, 5.679], [10.37, 6.003, 9.148], [6.54, 6.491, 7.477], [8.519, 3.264, 5.309], [4.964, 0.165, 9.895], [1.385, 8.596, 12.151], [5.299, 6.483, 8.489], [2.772, 0.63, 7.28], [4.525, 1.434, 12.353], [8.204, 10.449, 11.376], [7.267, 3.893, 7.531], [9.726, 9.904, 8.75], [1.878, 4.544, 10.86], [4.418, 3.445, 7.98], [9.18, 8.419, 6.106], [9.658, 9.838, 5.43], [4.358, 3.107, 6.41], [4.987, 6.878, 5.398], [2.139, 1.494, 8.508], [2.76, 1.51, 17.49], [1.559, 10.446, 6.438], [1.772, 5.98, 11.73], [0.732, 6.16, 6.17], [6.57, 6.749, 5.889], [5.239, 8.023, 9.068], [3.713, 6.039, 6.061], [9.44, 8.628, 7.725], [3.912, 6.239, 7.665], [5.467, 2.72, 10.268], [4.308, 9.332, 9.261], [3.196, 8.834, 10.334], [8.556, 4.02, 8.486], [9.779, 0.637, 7.674], [4.538, 9.293, 15.552], [10.737, 7.496, 17.709], [2.232, 6.563, 5.668], [0.205, 2.113, 10.128], [5.539, 5.297, 9.551], [8.524, 10.044, 9.828], [8.4, 3.142, 9.843], [0.666, 7.208, 11.665], [7.074, 5.351, 5.238], [8.817, 5.601, 8.809], [2.88, 4.116, 13.904], [9.993, 3.36, 6.001], [0.606, 4.744, 9.858], [2.13, 0.582, 11.199], [3.708, 4.437, 5.713], [0.644, 10.015, 9.502], [3.584, 1.677, 6.321], [1.611, 3.356, 11.862], [7.146, 3.866, 5.907], [3.262, 4.328, 10.105], [4.17, 6.838, 15.232], [8.325, 9.204, 12.369], [2.614, 9.571, 11.644], [5.812, 2.971, 5.676], [0.724, 4.407, 15.949], [1.236, 6.334, 23.485], [8.239, 6.334, 23.478], [4.739, 10.215, 22.007], [6.488, 2.38, 23.108], [8.238, 10.217, 22.009], [6.488, 3.85, 21.715], [9.99, 6.379, 21.522], [9.987, 2.379, 23.114], [5.031, 4.027, 16.163], [4.696, 9.202, 18.044], [7.436, 6.042, 12.537], [1.255, 9.354, 17.735], [6.489, 6.378, 21.522], [9.989, 3.851, 21.724], [4.857, 4.005, 18.225], [9.07, 5.215, 14.522], [3.801, 2.328, 18.386], [8.257, 7.579, 13.519], [8.239, 4.965, 22.004], [8.234, 3.527, 23.535], [1.229, 5.728, 19.812], [1.239, 4.967, 22.01], [10.236, 6.274, 16.065], [6.511, 5.285, 17.943], [8.271, 5.135, 19.898], [10.03, 0.821, 19.331], [6.46, 0.916, 19.437], [3.518, 9.634, 12.969], [4.752, 5.164, 19.923], [2.985, 1.131, 21.525], [2.987, 9.103, 21.724], [8.016, 9.275, 16.741], [3.176, -0.053, 17.571], [6.694, 0.526, 11.619], [1.236, 10.217, 22.01], [6.49, 1.128, 21.524], [6.628, 6.591, 19.432], [2.984, 6.382, 21.526], [1.197, 1.358, 17.99], [4.738, 4.966, 22.006], [6.49, 10.286, 17.78], [4.74, 6.332, 23.48], [4.948, 7.667, 19.35], [9.987, 9.102, 21.718], [4.739, 3.525, 23.533], [4.863, -0.192, 19.791], [6.489, 9.1, 21.718], [8.068, 3.889, 18.074], [8.221, 0.12, 19.914], [9.414, 2.497, 18.432], [1.238, 1.085, 23.485], [6.198, 7.91, 16.851], [9.863, 6.463, 19.311], [2.988, 2.379, 23.11], [9.439, 5.322, 17.673], [8.237, 8.776, 23.535], [1.235, 8.777, 23.536], [3.23, 5.165, 17.911], [0.977, 9.981, 19.764], [3.092, 6.464, 19.383], [2.987, 7.63, 23.112], [4.739, 8.774, 23.534], [1.238, 3.528, 23.538], [2.824, 8.04, 18.118], [8.238, 1.085, 23.484], [1.299, 9.566, 15.796], [4.737, 1.083, 23.479], [2.988, 3.852, 21.721], [9.988, 1.13, 21.528], [6.488, 7.628, 23.108], [9.987, 7.629, 23.108], [6.21, 3.028, 15.3], [2.98, 5.06, 15.732], [9.656, 10.157, 17.626], [6.785, 3.483, 13.667], [5.258, 1.628, 15.001], [8.046, 4.583, 13.218], [0.595, 2.337, 14.106], [7.587, 10.241, 15.19], [10.065, 6.902, 12.766], [8.221, 7.689, 19.046], [6.471, 2.818, 18.897], [8.857, 7.736, 15.494], [2.762, 2.085, 13.644], [10.7, 2.32, 16.158], [0.686, 4.479, 13.584], [1.38, 6.594, 14.947], [5.764, -0.077, 13.882], [2.554, 8.419, 14.601], [2.512, 2.142, 16.018], [6.319, 8.034, 14.127], [7.69, 3.072, 16.262]]}, "notes_on_the_results": {"known_limit": "Where our DFT code holds a lanthanide's 4f shell in the core, it uses pslibrary's PAW files with an added f projector. That projector was set by agreement with VASP, so a repeat in VASP isn't wholly independent. "}, "run_times": ["melt and quench of 2 cells with the learned potential PET-MAD, 64 runs (165 atoms): 2,456 to 5,057 s each on 4 vCPUs (AMD EPYC, Intel Xeon).", "r²SCAN relaxation in our DFT code, 128 runs (165 atoms): 150 to 1,393 s each on 16 vCPUs (AMD EPYC, Intel Xeon).", "HSE06 single point in our DFT code, 3 runs (165 atoms): 461 to 1,679 s each on 16 vCPUs (AMD EPYC, Intel Xeon)."]}